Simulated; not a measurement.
{"formula": "ThPtAs", "space_group": "P3m1", "property": "orbital make-up of the electronic states", "method": {"name": "r²SCAN, with Löwdin's projections of the states", "program": "our DFT code", "known_error": "In our tests on 61 crystals, our DFT code and VASP agreed within 0.05 eV on a centre and 1 point on a share nine times in ten, but another choice of orbitals often changes a share by 10 to 60% of itself, and typically moves a centre by 0.1 eV, or by 0.3 for an early metal's d and 0.7 for a metal's p."}, "notes": ["Our DFT code projects the states on free atoms' orbitals, made orthogonal by Löwdin's method, and our own script averages over energy, so counts and shares are approximate.", "A shell's centre is the mean energy of the middle 80% of its filled states, over all its element's atoms, and its marks are the means around their 10% and 90% points. Its count includes its share of the bonds, so a formally empty shell has one too.", "Energies are from the Fermi level, and states are counted down to −12 eV, or −17 for Th 6d, As 4s and As 4p. A shell may have gaps between its marks, so its centre is a mean and needn't be a level. Weight in a distant band can pull a mark far out, and the centre too.", "Densities of states are of both spins, and are converged to about 5%, except beside narrow peaks and in dips. Those at the Fermi level are averaged over about 0.1 eV, so beside a steep edge they take in its tail.", "The rest of the states lies in shells that aren't named, such as most elements' outer s, or in no orbital, as between the atoms. Most metals' empty p shells aren't projected on, so their neighbours' counts and shares take in part of that weight.", "The d shell of Th is wide enough to take in part of the neighbours' states, so its weight in the filled states and at the Fermi level can be too high.", "The f shell of Th is empty in the free atom, so its count is mixed in from other states, and its weight in the filled states and at the Fermi level depends much on the projection.", "These states are calculated without spin–orbit coupling, which would split Pt 5d, Th 5f and Th 6d."], "structure": {"cell": {"a": 4.312, "c": 4.055}, "sites": [["Th", "1a", 0, 0, 0], ["Pt", "1b", "1/3", "2/3", 0.443], ["As", "1c", "2/3", "1/3", 0.5311]], "relaxed_in": "r²SCAN", "starting_structure": "a calculated one from the Open Quantum Materials Database"}, "values": {"filled_shells": {"Th 6d": {"electrons_per_atom": 2.7, "centre_eV": -3.24, "lower_mark_eV": null, "upper_mark_eV": -0.4}, "Th 5f": {"electrons_per_atom": 0.6, "centre_eV": -2.4, "lower_mark_eV": -5.1, "upper_mark_eV": -0.3}, "Pt 5d": {"electrons_per_atom": 8.7, "centre_eV": -4.19, "lower_mark_eV": -5.9, "upper_mark_eV": -2.4}, "As 4s": {"electrons_per_atom": 1.5, "centre_eV": -12.09, "lower_mark_eV": -12.6, "upper_mark_eV": -6.6}, "As 4p": {"electrons_per_atom": 3.6, "centre_eV": -4.24, "lower_mark_eV": -6.7, "upper_mark_eV": -1.6}}, "states_at_the_fermi_level_per_eV_per_atom": 0.61, "mean_states_per_eV_per_atom_in_ranges_from_the_fermi_level": {"−1.5 to 0 eV": 0.34, "−0.3 to 0 eV": 0.47, "0 to 0.3 eV": 0.67, "0 to 1.5 eV": 0.62}, "shares_at_the_fermi_level_percent": {"Th 6d": 56, "Th 5f": 15, "Pt 5d": 9, "As 4p": 6, "As 4s": 1, "the rest": 13}, "states_at_the_fermi_level_per_eV_per_atom_of_its_element": {"Th 6d": 1.02, "Th 5f": 0.28, "Pt 5d": 0.16, "As 4s": 0.024, "As 4p": 0.11}}, "ground_state": {"method": "r²SCAN", "program": "our DFT code", "energy_above_hull_meV_per_atom": 0, "magnetic_order": "none"}, "notes_on_the_results": {"notes": ["Part of Th 6d lies far down, among the s bands, which pull its lower mark down to −8.5 eV, so that isn't given as a value.", "Within 1.5 eV of the Fermi level the density of states, per eV and atom and averaged over about 0.1 eV, is highest (1.66) at +1.35 eV. Within 1.5 eV of the Fermi level it is lowest (0.016) at +0.80 eV."]}, "run_times": {"this_property": ["Our DFT code, r²SCAN single point with density of states (3 atoms, 900 k-points, 5,184-point k-mesh for the density of states): 47 s on 4 vCPUs (Intel Xeon)."]}}